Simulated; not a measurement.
{"formula": "Ag2Al3", "space_group": "R-3m", "property": "electric field gradients and quadrupole couplings", "method": {"name": "r²SCAN", "program": "dft", "known_error": "In our tests on 74 crystals, 83 quadrupole couplings of various elements lay typically 10% from the measured ones, and within 25% four times in five, though small ones can be far off."}, "notes": ["The gradients are for atoms at rest. Vzz is the tensor's principal value of largest size. A coupling is the size of eQVzz/h, for the isotope's tabulated quadrupole moment Q (Stone, IAEA, INDC(NDS)-0833, 2021). A site's number counts its element's sites in the structure's order."], "caution": "Some of these results are doubtful; see the notes after them.", "values": {"sites": {"Ag": {"Vzz_1e21_V_per_m2": -3.11, "asymmetry": 0.0}, "Al1": {"Vzz_1e21_V_per_m2": -1.15, "asymmetry": 0.0, "Vzz_axis": "along c", "isotope": "27Al", "quadrupole_coupling_size_MHz": 4.09, "highest_NQR_line_MHz": 1.23}, "Al2": {"Vzz_1e21_V_per_m2": -1.15, "asymmetry": 0.0, "Vzz_axis": "along c", "isotope": "27Al", "quadrupole_coupling_size_MHz": 4.07, "highest_NQR_line_MHz": 1.22}}}, "structure": {"cell": {"a": 2.94, "c": 32.863}, "sites": [["Ag", "6c", 0, 0, 0.4003], ["Al", "3a", 0, 0, 0], ["Al", "6c", 0, 0, 0.1999]], "relaxed_in": "r²SCAN", "starting_structure": "a calculated one from the Alexandria database"}, "ground_state": {"method": "r²SCAN", "program": "dft", "energy_above_hull_meV_per_atom": 16, "magnetic_order": "none"}, "notes_on_the_results": {"notes": ["By Löwdin's projections, Al1's p orbital along the axis of Vzz holds 0.99 electrons, and the two across it 0.73 each on average; Al2's p orbital along the axis of Vzz holds 0.84 electrons, and the two across it 0.71 each on average. These counts move charge from anions to cations, so they compare only between sites with like neighbours, and to about 0.03 electron. In our tests such counts followed large changes of a gradient, but not always those of about 10%.", "At Ag, a coarser mesh of k-points may change the gradient by up to a quarter, or by 0.04 × 10²¹ V/m² where it is small."]}, "run_times": {"this_property": ["r²SCAN single point with electric field gradients (5 atoms, 5,488 k-points): 6 s on 16 vCPUs (AMD EPYC).", "r²SCAN single point with electric field gradients (5 atoms, 2,450 k-points): 13 s on 4 vCPUs (AMD EPYC).", "r²SCAN single point (5 atoms, 1,323 k-points): 8 s on 4 vCPUs (AMD EPYC).", "Together these used 3.0 vCPU-minutes."]}}